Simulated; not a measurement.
{"material": "perovskite BaZrO₃ with 1 Si for Zr in 8 formula units, stress-free", "wanted": "its permittivity, soft modes and gap, as a capacitor's dielectric", "series": ["perovskite BaMO₃ with 1 Si for M in 8 formula units, stress-free: M changes", "perovskite BaZrO₃ with 1 M for Zr in 8 formula units, stress-free: M changes", "perovskite AZrO₃ with 1 Si for Zr in 8 formula units, stress-free: A changes"], "method": "Plane-wave PAW DFT in VASP 6.6.1 (a patched build, r10 and r13), at 0 K and without spin, in a neutral periodic cell, Ba₈Zr₇SiO₂₄. It has a cutoff of 600 eV, mostly the GW potentials, a correction for Pulay stress, and 8 k-points, moved a quarter of a step off Γ. The learned potential PET-MAD searched for distortions from 34 shaken starts, and PBEsol relaxed its lowest minimum. Each functional relaxed the atoms and the lattice itself, and went on downhill wherever a vibration at Γ was unstable, alone or with a strain, whose stiffness was taken from the learned potential. So only distortions with this cell's period were tried. Force constants are by central differences: along all 117 directions in PBEsol, and along the soft and polar ones (27 in r²SCAN+rVV10 and 32 in the LDA) in the others, with PBEsol's between the rest. Optical permittivities and Born charges are by perturbation theory, which VASP doesn't have for meta-GGAs. So each permittivity that is labelled r²SCAN+rVV10 has that functional's structure and forces, but PBEsol's optical part and Born charges on that structure. For fields of 1 MV/cm, the atoms are relaxed at fixed strain under the field's forces on their zero-field Born charges, with the symmetry that the field leaves. Gaps are on a finer mesh through Γ. A hybrid's is for the r²SCAN+rVV10 structure, as PBEsol's gap there plus the hybrid's change from it on a coarse mesh. The dielectric-dependent hybrid is PBE0 with its share of exact exchange set to 1 over PBEsol's mean optical permittivity there. In PBEsol and the LDA the force constants and the relaxations in a field have a real-space grid twice as fine as the structure's, since the force on Zr is sensitive to it.", "definitions": "Permittivities are relative and at fixed strain, for one domain with classical ions at 0 K, and have no part from moving walls, hopping defects or carriers. a, b and c are the conventional axes of the ideal perovskite structure, as this cell deforms them. Where it shears them, values along a, b and c are along the three perpendicular directions that lie nearest to them. A mean is a third of the trace. A numerical range is for every force constant being 0.1 eV/Å² stiffer or softer, and a permittivity is given as over a value where a direction that carries a dipole is too flat to resolve. The permittivity between two fields is the change in electric displacement over the change in field, each applied to the relaxed cell. An axis's soft mode is the lowest transverse vibration that gives at least a tenth of the ions' permittivity along it, or else the one that gives most. Where several give about a tenth, a slight change in the forces can change which that is. A negative frequency is an imaginary one. A polar distortion is one that allows a polarisation which the ions on their ideal sites wouldn't, and may be only a dopant's off-centring. Shifts are from the nearest ideal sites, less the anions' mean shift. Their polarisation has no part from the electrons, and includes that of the atoms that move around a dopant or vacancy, which isn't ferroelectricity. Space groups hold within 0.012 Å, and coordinations are Hoppe's effective ones. A cell's framework is the bonds of the cations on Zr's sites, up to 1.3 times each one's mean length. The cell counts as its phase while it keeps most of the ideal framework's bonds, gains few others, and keeps roughly its shape, so it may be tilted, distorted, or rebuilt around a dopant.", "known_errors": ["Against measurements, where the first method is judged by marks that were set beforehand. In these checks alone, a cell with any polar distortion counts as having a 1/ε of 0, since none of the measured crystals is ferroelectric.", "1/ε of zirconates, hafnates, scandates and like perovskites at room temperature, in r²SCAN+rVV10, PBEsol and the LDA: 22 values are off by a mean 10%, 13% and 11%, or with signs −2.5%, −8% and −2.3% (mark 20%). That passes.", "1/ε between undoped oxides or their axes, in r²SCAN+rVV10, PBEsol and the LDA: 20 changes are off by 23%, 24% and 26% of their mean size (mark 50%); the sign is right in 20, 20 and 20 of 20 (mark 80%). That passes. Scored again afterwards, with each polar cell's own permittivity: 20 changes are off by 24%, 26% and 26% of their mean size; the sign is right in 20, 19 and 20 of 20.", "1/ε with doping or alloying, in rutile, perovskites and MgO, where Al in rutile has only a sign, in r²SCAN+rVV10, PBEsol and the LDA: 7 changes are off by 132%, 122% and 136% of their mean size (mark 50%); the sign is right in 8, 5 and 7 of 10 (mark 80%). That misses. Scored again afterwards, with each polar cell's own permittivity: 7 changes are off by 62%, 72% and 63% of their mean size; the sign is right in 8, 6 and 7 of 10.", "The permittivity in a field has no check against measurements for such oxides.", "Undoped oxides' soft modes at room temperature, in r²SCAN+rVV10, PBEsol and the LDA: 11 values are off by a mean 17%, 27% and 15%, or with signs −14%, −27% and −9% (mark 15%). That misses.", "Undoped oxides' lattice constants at room temperature, in r²SCAN+rVV10, PBEsol and the LDA: 12 values are off by a mean 0.2%, 0.3% and 1.2%, or with signs −0.2%, −0.3% and −1.2% (mark 0.5%). That passes.", "Undoped oxides' optical permittivity, which for the first method is PBEsol's on its structure, in r²SCAN+rVV10, PBEsol and the LDA: 7 values are off by a mean 15%, 16% and 15%, or with signs 15%, 16% and 15% (mark 10%). That misses.", "Undoped oxides' gaps, mostly optical ones, in HSE06, the dielectric-dependent hybrid, r²SCAN+rVV10, PBEsol and the LDA: 18 values are off by a mean 8%, 6%, 29%, 42% and 40%, or with signs −2.6%, 3.0%, −29%, −42% and −40% (mark 10%); 11 changes are off by 38%, 20%, 38%, 48% and 43% of their mean size (mark 50%); the sign is right in 10, 11, 10, 9 and 10 of 11 (mark 80%). That passes.", "A ferroelectric cell's permittivity is that of one frozen domain. So a dopant or strain that makes it more polar can lower it here, and yet raise it at room temperature, by bringing the Curie point nearer. No such permittivity has a check against measurements.", "A finer k-mesh moved a soft mode's force constant by up to 0.1 eV/Å² in rutile, anatase and SrTiO₃, which is about 3% of a permittivity of 100, and 30% of one of 1,000. Equivalent axes can differ by as much. Four cases were repeated whole on finer meshes, which moved their gaps by under 1%.", "In the first 63 repeats in Quantum ESPRESSO, with other potentials, PBEsol's 1/ε differed by a median 3%. Soft crystals differed more: KTaO₃'s permittivity was about 330 here and 2,500 there, and BaO's 109 and 75.", "A doped cell is one arrangement, and not an average over them. So the arrangement, and the cell's shape, can decide the sign of a change, and of a trend with the share.", "The learned potential slightly favours polar forms. Of the first 135 cells that were searched again from another seed, two ended lower, by 1 and 4 meV per formula unit. "], "doubts": ["Some of these results are doubtful; see the notes after them."], "mean_static_permittivity": {"r²SCAN+rVV10": 47.7, "PBEsol": 68.4}, "principal_static_permittivities": {"r²SCAN+rVV10": [45.9, 46.0, 51.1], "PBEsol": [61.2, 67.3, 76.8]}, "optical_permittivity_along_a_b_c": {"PBEsol on the r²SCAN+rVV10 structure": [4.89, 4.89, 4.89], "PBEsol": [4.91, 4.91, 4.9]}, "along c (the most polarisable axis in PBEsol)": {"static_permittivity's_numerical_range": {"r²SCAN+rVV10": [45.9, 49.4], "PBEsol": [68.9, 84.5]}, "permittivity_between_fields_of_±1_MV_per_cm": {"r²SCAN+rVV10": 95.4, "PBEsol": 93.2}, "polarisation_gained_in_each_field_uC_per_cm2": {"r²SCAN+rVV10": [3.8, 12.93], "PBEsol": [4.95, 11.38]}, "energy_stored_in_each_field_J_per_cm3": {"r²SCAN+rVV10": [1.86, 1.85], "PBEsol": [2.22, 2.07]}}, "its_share_of_the_ions'_permittivity": {"r²SCAN+rVV10": [0.2], "PBEsol": [0.14, 0.16, 0.19]}, "the_cell's_lowest_and_highest_optical_vibration_per_cm": {"PBEsol": [21, 815]}, "gap_eV": {"r²SCAN+rVV10": 3.63, "PBEsol": 3.14, "HSE06": 4.66, "dielectric-dependent hybrid": 5.0}, "dielectric-dependent_hybrid's_share_of_exact_exchange": 0.205, "space_group": {"r²SCAN+rVV10": "Cm, with a polar distortion", "PBEsol": "P1, with a polar distortion", "LDA": "P1, barely polar"}, "a_b_c_A": {"r²SCAN+rVV10": [4.149, 4.149, 4.149], "PBEsol": [4.136, 4.135, 4.128]}, "angles_deg": {"r²SCAN+rVV10": [90.0, 90.0, 90.0], "PBEsol": [90.0, 90.0, 90.0]}, "volume_per_formula_unit_A3": {"r²SCAN+rVV10": 71.43, "PBEsol": 70.59}, "mean_polar_shift_of_Zr_along_a_b_c_A": {"r²SCAN+rVV10": [-0.024, 0.024, 0.024], "PBEsol": [-0.021, 0.019, 0.018]}, "polarisation_of_the_ions'_shifts_by_formal_charges_uC_per_cm2": {"r²SCAN+rVV10": 6.1, "PBEsol": 4.7}, "mean_angle_at_the_anions_that_join_octahedra_deg": {"r²SCAN+rVV10": 177.2, "PBEsol": 173.0}, "what_explains_them_in_r²SCAN+rVV10": {"by_element": {"Ba": {"mean_bond_A": 2.931, "shortest_bond_A": 2.848, "coordination": 11.9, "largest_shift_A": 0.08, "mean_PBEsol_born_charge_along_a_b_c_e": [2.76, 2.76, 2.76]}, "Zr": {"mean_bond_A": 2.084, "shortest_bond_A": 2.058, "coordination": 5.8, "largest_shift_A": 0.1, "mean_PBEsol_born_charge_along_a_b_c_e": [6.02, 6.02, 6.02]}, "Si": {"mean_bond_A": 1.871, "shortest_bond_A": 1.805, "coordination": 5.4, "largest_shift_A": 0.11, "mean_PBEsol_born_charge_along_a_b_c_e": [4.7, 4.7, 4.7]}, "O": {"largest_shift_A": 0.21, "mean_PBEsol_born_charge_along_a_b_c_e": [-2.87, -2.87, -2.87]}}, "framework's_bonds": {"ideal": 48, "lost": 0, "new": 0}, "valence_edge": {"over_the_mean_potential_at_the_oxygen_cores_eV": 121.93, "elements'_shares": {"O": 0.99}}, "conduction_edge": {"over_the_mean_potential_at_the_oxygen_cores_eV": 125.56, "elements'_shares": {"Zr": 0.88, "Ba": 0.07, "O": 0.06}}}, "changes": {"from": "perovskite BaZrO₃, stress-free", "1000 over the mean static permittivity": {"r²SCAN+rVV10": 0.4, "PBEsol": -3.4, "methods_agree_on_the_sign": "no"}, "the permittivity between fields of ±1 MV/cm along the most polarisable axis": {"r²SCAN+rVV10": 47.0, "PBEsol": 37.0, "methods_agree_on_the_sign": "yes"}, "the gap, in eV": {"r²SCAN+rVV10": -0.11, "PBEsol": -0.11, "HSE06": -0.09, "dielectric-dependent hybrid": -0.07, "methods_agree_on_the_sign": "yes"}}, "r²SCAN+rVV10_structure": {"cell_A": [[8.298, -0.002, -0.002], [-0.002, 8.298, 0.002], [-0.002, 0.002, 8.298]], "fractional_positions": {"Ba": "0.0035 0.0083 0.9965; 0.0010 0.0059 0.5059; 0.0054 0.4946 0.9946; 0.0035 0.4965 0.5083; 0.4941 0.0059 0.9990; 0.4969 0.0030 0.5031; 0.4917 0.4965 0.9965; 0.4941 0.4990 0.5059", "Zr": "0.2500 0.2500 0.2606; 0.2487 0.7500 0.2500; 0.2500 0.7606 0.7500; 0.7500 0.2513 0.2500; 0.7394 0.2500 0.7500; 0.7498 0.7502 0.2502; 0.7500 0.7500 0.7513", "Si": "0.2435 0.2565 0.7565", "O": "0.2520 0.2479 0.9737; 0.0023 0.2503 0.2476; 0.2497 0.0016 0.2475; 0.2519 0.2482 0.5150; 0.0263 0.2479 0.7480; 0.2520 0.0149 0.7480; 0.2503 0.7477 0.9977; 0.0006 0.7498 0.2506; 0.2510 0.4977 0.2474; 0.2504 0.7472 0.5016; 0.0023 0.7477 0.7497; 0.2519 0.4737 0.7481; 0.7524 0.2503 0.9977; 0.4984 0.2490 0.2474; 0.7500 0.0017 0.2500; 0.7526 0.2490 0.5016; 0.4850 0.2482 0.7481; 0.7525 0.0016 0.7503; 0.7494 0.7498 0.9994; 0.4983 0.7514 0.2507; 0.7487 0.4994 0.2513; 0.7493 0.7514 0.5017; 0.4984 0.7472 0.7496; 0.7526 0.4977 0.7490"}}, "notes_on_the_results": {"doubts": ["In the LDA a vibration that carries a dipole is so soft that the static permittivity along c (the most polarisable axis in PBEsol) is uncertain by more than 20%.", "The functionals differ more than twofold on the static permittivity along c (the most polarisable axis in PBEsol).", "The functionals differ more than twofold on the polarisation of its ions' shifts, so their static permittivities are for different states.", "In r²SCAN+rVV10 and PBEsol a field of 1 MV/cm seems to switch the cell to another polarisation or form, which may even lie slightly lower, so the permittivity between the fields includes that jump, and may not be reversible.", "In r²SCAN+rVV10 and PBEsol the cell is polar, so its permittivity may be a frozen ferroelectric's, and far from that at room temperature.", "In r²SCAN+rVV10 and PBEsol a vibration is so flat that the space group, and the directions of any tilts or polarisation, aren't settled."]}, "run_times": ["a search with the learned potential PET-MAD (40 atoms): 172 s on 16 vCPUs (Intel Xeon).", "PBEsol relaxation in VASP, 2 runs (40 atoms): 1,041 to 1,083 s each on 32 vCPUs (AMD EPYC).", "PBEsol forces on displaced atoms in VASP, 26 runs (40 atoms): 1,254 to 3,863 s each on 32 vCPUs (AMD EPYC, Intel Xeon).", "r²SCAN+rVV10 relaxation in VASP, 3 runs (40 atoms): 1,627 to 2,399 s each on 32 vCPUs (AMD EPYC).", "PBEsol permittivity and Born charges by perturbation theory in VASP, 2 runs (40 atoms): 2,537 to 2,564 s each on 32 vCPUs (AMD EPYC, Intel Xeon).", "r²SCAN+rVV10 forces on displaced atoms in VASP, 8 runs (40 atoms): 731 to 1,781 s each on 32 vCPUs (AMD EPYC, Intel Xeon).", "LDA relaxation in VASP, 2 runs (40 atoms): 1,075 to 1,295 s each on 32 vCPUs (AMD EPYC, Intel Xeon).", "LDA forces on displaced atoms in VASP, 8 runs (40 atoms): 1,271 to 2,536 s each on 32 vCPUs (AMD EPYC, Intel Xeon).", "r²SCAN+rVV10 relaxation under constant forces in VASP, 7 runs (40 atoms): 1,370 to 2,494 s each on 32 vCPUs (AMD EPYC, Intel Xeon).", "r²SCAN+rVV10 levels on a fine mesh in VASP (40 atoms): 625 s on 32 vCPUs (Intel Xeon).", "PBEsol relaxation under constant forces in VASP, 2 runs (40 atoms): 1,005 to 1,274 s each on 32 vCPUs (AMD EPYC, Intel Xeon).", "PBEsol levels on a fine mesh in VASP, 2 runs (40 atoms): 645 to 725 s each on 32 vCPUs (AMD EPYC).", "LDA permittivity and Born charges by perturbation theory in VASP (40 atoms): 1,560 s on 32 vCPUs (Intel Xeon).", "LDA relaxation under constant forces in VASP, 3 runs (40 atoms): 242 to 1,249 s each on 32 vCPUs (AMD EPYC, Intel Xeon).", "LDA levels on a fine mesh in VASP (40 atoms): 669 s on 32 vCPUs (AMD EPYC).", "HSE06 single point in VASP (40 atoms): 1,084 s on 32 vCPUs (AMD EPYC).", "dielectric-dependent hybrid single point in VASP (40 atoms): 828 s on 32 vCPUs (Intel Xeon)."]}